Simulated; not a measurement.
{"formula": "Yb2Ni12P7", "space_group": "P-6", "property": "a calculation that gave no result", "of": "relaxed structure and ground state", "method": {"name": "optB86b-vdW", "program": "VASP 6.6.1", "in_general": "The crystal is relaxed with density functional theory in VASP, a plane-wave PAW code, using optB86b-vdW, a nonlocal van der Waals functional, with spin. DFT starts from a learned potential's guess (PET-MAD or PET-OMat) where that lies near the starting structure, and from the starting structure too where the guess goes far. A few collinear magnetic orders are tried wherever a moment survives, and the relaxation keeps the starting symmetry unless such an order lowers it. All this is at 0 K, for perfectly ordered crystals, without zero-point energy, spin–orbit coupling or a Hubbard U. VASP gives the energies, forces and stresses, and our own optimiser moves the atoms and the cell, with the stress corrected for the finite cutoff."}, "notes": ["Its times may leave out other runs that it had begun."], "structure": {"relaxed_in": null, "starting_structure": "a calculated one from the Materials Project", "before_relaxation": {"space_group": "P-6", "cell": {"a": 9.016, "c": 3.658}, "sites": [["Yb", "1a", 0, 0, 0], ["Yb", "1d", "1/3", "2/3", 0.5], ["Ni", "3j", 0.1019, 0.394, 0], ["Ni", "3j", 0.3903, 0.2104, 0], ["Ni", "3k", 0.0469, 0.764, 0.5], ["Ni", "3k", 0.5464, 0.1195, 0.5], ["P", "1e", "2/3", "1/3", 0], ["P", "3j", 0.0746, 0.6274, 0], ["P", "3k", 0.2617, 0.0375, 0.5]]}}, "notes_on_the_results": {"notes": ["The electrons did not reach self-consistency."]}, "run_times": {"this_calculation": ["VASP, optB86b-vdW single point (21 atoms, 20 k-points, spin-polarised, light settings): 37 min on 32 vCPUs (Intel Xeon).", "The learned potential PET-OMat, finite-difference Hessian to precondition DFT's relaxation (21 atoms): 12 s on 4 vCPUs (AMD EPYC).", "VASP, optB86b-vdW relaxation, with its SCF unconverged, 2 runs (21 atoms, 128 k-points): 60 to 74 min each on 32 vCPUs.", "VASP, check of an input that wasn't run, unfinished: 2 s on 32 vCPUs (AMD EPYC).", "Together these used 91 vCPU-hours."]}}